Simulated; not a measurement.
{"formula": "CsCo2S2", "space_group": "I4/mmm", "property": "magnetic ground state among collinear orders", "method": {"name": "r²SCAN", "program": "dft", "known_error": "On metals of V to Ni other than oxides and halides in our tests, it told rightly whether a magnet has a net moment or is an antiferromagnet in 82 of 96, made strong magnets' net moments 14% too large on average, and gave moments to 13 of 22 that have no magnetic order. Its competing phases and elements may have used one too. Put on one zero, their energies agreed within 0.13 meV per atom in nine of ten, but about one magnetic run in fifty ended in another state."}, "notes": ["The moments are spins alone, and a site's is that within a sphere whose radius is about 0.4 of its atom's shortest bond.", "r²SCAN can give a metal moments that are too large, or that the real one lacks, and can choose the wrong order.", "r²SCAN puts the magnetic metals Cr, Fe and Co too low in energy beside many of their compounds, so this crystal's energy above the hull may be too high."], "caution": "Some of these results are doubtful; see the notes after them.", "structure": {"cell": {"a": 3.752, "c": 14.771}, "sites": [["Cs", "2a", 0, 0, 0], ["Co", "4d", 0, 0.5, 0.25], ["S", "4e", 0, 0, 0.3442]], "relaxed_in": "r²SCAN", "starting_structure": "a calculated one from the Materials Project"}, "values": {"magnetic_order": "antiferromagnetic", "kind_of_order_is_decided_in_this_method": false, "net_moment_μB_per_formula_unit": 0.0, "site_moments_μB": {"Co": [2.22, -2.22], "S": [0.2, -0.2]}, "list_of_orders": [{"order": "parallel spins", "energy_meV_per_magnetic_atom": 0}, {"order": "the ground state's order (spins opposed in none of the Co–Co pairs at 2.65 Å and all at 7.39 Å)", "energy_meV_per_magnetic_atom": 0.2}, {"order": "spins opposed in half of the Co–Co pairs at 2.65 Å and half at 7.39 Å", "energy_meV_per_magnetic_atom": 122}, {"order": "spins opposed in half of the Co–Co pairs at 2.65 Å and none at 7.39 Å", "energy_meV_per_magnetic_atom": 146}, {"order": "spins opposed in all of the Co–Co pairs at 2.65 Å and all at 7.39 Å", "energy_meV_per_magnetic_atom": 263}]}, "measured": ["The measured magnetic order is ferromagnetic (quoted by Liu et al., arXiv:1811.00243, 2018).", "A real order can be non-collinear, or repeat over a longer distance than any of the few arrangements that are calculated."], "ground_state": {"method": "r²SCAN", "program": "dft", "energy_above_hull_meV_per_atom": 46}, "notes_on_the_results": {"notes": ["By their coarse meshes of k-points, the list's energies can be several meV off.", "The magnetic order is undecided, since the lowest states are too close to rank with confidence. One of them has a net moment of 5.0 μB per formula unit, and the values are for another. Spins are parallel out to 5.93 Å, and opposed in all of the Co–Co pairs at 7.39 Å and in none at 7.50 Å. The spins form alternating (001) layers, 7.4 Å apart.", "This is the lowest state found from 22 collinear starts. The list's distances and energies, per Co, are from rougher runs with fewer k-points, on one structure close to the final one. With the two compared states relaxed and with the full k-points, this state lies 0.3 meV per Co below parallel spins. The list leaves out further states, from +264 up.", "The Co ions lie on a symmetry axis and, by a rough count from the net moment, may have their d level partly filled, and no run started from a Jahn–Teller distortion that alternates from ion to ion. So r²SCAN could have missed a gap that needs such a distortion, or an order of the orbitals or charges."]}}